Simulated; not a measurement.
{"film": "amorphous In–Ga–Zn oxide (In:Ga:Zn = 10:1:1)", "defect": "one H in an oxygen vacancy", "method": "Plane-wave PAW DFT in VASP 6.6.1, with the potentials In_d, Ga_d_GW, Zn, O and H, at 450 eV, in a periodic amorphous cell of about 72 metal atoms, made self-consistent at the one k-point (¼, ¼, ¼). Each run begins with a rough one in PBEsol, which in a charged cell gives a BRMIX warning, as it starts from neutral atoms. Every run is a single point at a structure that r²SCAN relaxed in our DFT code, in a cell that a learned potential had quenched. A defect's structure is a minimum from a search about one site. It needn't be the lowest there, nor its charge the stable one. The cell has one defect for about 100 O, and a uniform background cancels any charge. Its O are matched to the perfect film's by the least movement, which also names any vacant site, and a distance from the defect is from the nearest of that site and its H. r²SCAN and LAK are meta-GGAs, and HSE06 is a screened hybrid. A shift is a core electron's binding energy, as XPS sees it, less its element's mean in the perfect cell. An initial-state shift has no hole, and is that of the depth of r²SCAN's 1s level, for the metals too. A shift with the hole comes from the cost in total energy of taking an electron from one atom's O 1s, In 3d, Ga 2p or Zn 2p shell and out of the cell, while the valence electrons relax, without spin, and the atoms and the other core electrons are held. That cost less the 1s level's depth is set against its mean over eight O, or two atoms of that metal, drawn at random from the perfect cell, and the difference is added to the initial-state shift. A defect's cell is aligned with the perfect one on the levels of the half of the atoms that lie furthest from the defect. The atoms described are any hydroxyl's O, the nearest metal to any H on metal and, where electrons are trapped, the nearby metal or pair of metals whose spheres gain most s electrons in r²SCAN. Beside an H, those must also match the metals that hold the electrons in our DFT code. If that leaves no O or no metal, the most changed one is added, which is that within 4 Å whose 1s level the defect moves most, up or down. In, Ga and Zn count as bonded to O within 2.65, 2.35 and 2.5 Å, and to H within 2.45, 2.2 and 2.25, and H to O within 1.3.", "film's_making": "The film is modelled by 7 cubic, periodic and stoichiometric cells of 177 atoms, with no surface and no hydrogen of their own. A learned potential cooled each from a melt, at 30 K/ps from 1,900 to 700 K, at no pressure. Most compositions were cooled more slowly, but those like this one then tend to crystallise. 1 more of this film's cells was dropped for beginning to crystallise. r²SCAN relaxed the cells to zero pressure, though a cube keeps a shear stress of about 1 GPa, and aged them: it put a vacancy (neutral, and +2) or a proton at each O, or a hydride beside each metal atom, relaxed, undid that and relaxed again, and kept any form that was over 0.04 eV lower with no O–O or metal–metal bond. A wider search can still find lower ones. A sputtered or ALD film isn't made so, and its structure may differ.", "known_errors": "An initial-state shift can have the wrong sign beside a defect: in our first 450 or so defects, r²SCAN's hole added 0.4 to 1.0 eV at a hydroxyl, and took 0.3 to 1.0 eV from a metal with trapped electrons, 0.2 ± 0.1 from a hydride's metal and 0.1 ± 0.2 from an O beside a vacancy. Beside a charged defect that was alone, with no free carriers, the shifts would be roughly 0.2 eV higher for each positive charge and lower for each negative one, which can be 100% of them, and that isn't added. The few drawn atoms leave the zero of the shifts with a hole unsure by about 0.04 eV, or 8% of a shift of 0.5 eV. In five defects' cells, a cutoff of 600 eV or four k-points moved r²SCAN's shifts by at most 0.01 eV, or 2% of their mean size. Between gases, such shifts were within about 5% of those of PySCF with all electrons, though each metal had only two or three gases. No larger cell was tried, and no second code has repeated a film.", "lab_check": "Against hydroxyls' measured O 1s shifts in eight crystalline hydroxides and oxyhydroxides, r²SCAN's were 14% (0.16 eV) off on average, mostly too small, which passes our bar of 25%. LAK's and HSE06's were 12% off. In amorphous InGaZnO₄, ZnGa₂O₄ and ZnAl₂O₄, seven separations of O 1s from a metal's line, less the same in that metal's own oxide, were 92% (0.23 eV) off in r²SCAN, which misses that bar, though the sources themselves scatter by 0.1 to 0.3 eV. The shifts of metal–metal bonds in GaSe and InSe had the right sign and were 33% too small, but are too few for a test. No shift at a vacancy or a hydride was checked.", "series": "XPS shifts: single H atoms in oxygen vacancies in amorphous In–Ga–Zn oxide (In:Ga:Zn = 10:1:1)", "cell": {"name": "cell 1, site 141", "atoms_with_no_defect": "In60 Ga6 Zn6 O105", "side_Å": 13.34, "film's_density_g/cm³": 6.57}, "charge": "+1", "hydrogen_is": "H on metal", "metals_about_the_vacant_site_in_the_perfect_film": "In4", "atoms_within_4_Å_of_the_defect_or_described_below,_by_their_numbers_in_this_cell,_xyz_in_Å": "the vacant site: 0.14 0.09 0.20; H 176: 0.00 0.00 0.00; In 12: 0.04 -1.64 -1.08; In 39: 1.69 1.37 -0.63; In 30: -1.62 1.12 1.29; In 24: 1.14 -0.90 2.04; O 97: 2.67 0.17 1.08; O 73: 1.57 -2.17 0.30; O 140: -0.01 2.19 -1.65; O 119: -0.46 0.30 2.87; O 166: -2.62 1.09 -0.60; O 101: -1.60 -0.82 -2.31; O 80: -0.63 3.01 1.05; O 144: 2.62 -0.17 -1.70; O 100: -2.75 -0.78 1.44; In 33: -2.94 -1.13 -0.66; O 116: -1.57 -2.84 -0.44; In 38: -1.72 1.32 -2.64; O 132: -0.17 -2.55 2.50; O 126: 2.55 2.86 0.52; In 20: 3.53 -1.38 -0.29; O 134: 0.87 -2.48 -2.70", "atoms": [{"line": "O 1s of atom 73", "is": "the most changed O within 4 Å", "neighbours_(and_how_many_O_each_metal_has)": "In at 2.11 Å (6 O), In at 2.12 Å (4 O), In at 2.20 Å (5 O), In at 2.20 Å (6 O)", "from_the_defect_Å": 2.68, "in_the_perfect_film": "In at 2.09 Å (6 O), In at 2.11 Å (5 O), In at 2.18 Å (6 O), In at 2.26 Å (6 O)", "moved_from_there_Å": 0.09, "initial-state_shift_in_r²SCAN_eV": 0.23, "of_which_the_change_from_the_perfect_film_eV": 0.38, "shift_with_the_hole_eV": {"r²SCAN": 0.21, "LAK": 0.21, "HSE06": 0.21}}, {"line": "In 3d of atom 12", "is": "the nearest metal to an H on metal", "neighbours": "O at 2.00, 2.10, 2.12 and 2.21 Å; H at 1.96 Å; nearest metal In at 3.05 Å", "from_the_defect_Å": 1.96, "in_the_perfect_film": "O at 2.00, 2.09, 2.11, 2.15 and 2.24 Å; nearest metal In at 3.05 Å", "moved_from_there_Å": 0.06, "initial-state_shift_in_r²SCAN_eV": 0.34, "of_which_the_change_from_the_perfect_film_eV": 0.38, "shift_with_the_hole_eV": {"r²SCAN": 0.22, "LAK": 0.23, "HSE06": 0.22}}], "other_atoms_within_4_Å": {"columns": "the atom (and its neighbours), its distance from the defect in Å, its initial-state shift in r²SCAN, and the change in that from the perfect film, in eV", "rows": ["In 39 (5 O and 1 H, was 5 O) 2.17 0.40 0.31", "In 30 (5 O and 1 H, was 6 O) 2.31 0.25 0.39", "In 24 (5 O, was 6 O) 2.32 0.29 0.36", "O 97 (In4) 2.67 0.01 0.34", "O 140 (In4) 2.74 0.37 0.09", "O 119 (In4) 2.74 0.33 0.34", "O 166 (In4) 2.90 0.36 0.18", "O 101 (In4) 2.93 0.35 0.08", "O 80 (In4) 3.13 0.50 0.11", "O 144 (In3) 3.13 -0.05 0.10", "O 100 (In4) 3.20 0.40 0.12", "In 33 (5 O) 3.22 0.35 0.05", "O 116 (In3Zn) 3.27 0.13 0.02", "In 38 (6 O) 3.42 0.14 0.02", "O 132 (In4) 3.51 0.15 0.11", "O 126 (In4) 3.68 -0.18 -0.14", "In 20 (6 O) 3.73 -0.24 0.31", "O 134 (In4, was In3) 3.76 -0.04 0.08"]}, "initial-state_shifts_in_r²SCAN_of_the_cell's_104_O": {"mean_change_from_the_perfect_film_of_the_13_within_4_Å_eV": 0.14, "greatest_eV": {"here": 0.75, "at_the_same_sites_in_the_perfect_film": 0.81}, "number_over_+0.8_eV": {"here": 0, "at_the_same_sites_in_the_perfect_film": 1}}, "rough_addition_to_the_shifts_beside_the_defect_if_it_were_alone,_with_no_background_or_free_carriers,_as_a_point_charge_in_the_film's_calculated_static_permittivity_eV": 0.17, "mean_seconds_for_one_hole_on_16_vCPUs,_with_the_last_two_starting_from_r²SCAN's_orbitals": {"the start in PBEsol": 235, "r²SCAN": 350, "LAK": 445, "HSE06": 2239}, "run_times": ["r²SCAN ground state, with core levels and field gradients, in VASP, 2 runs (177 atoms): 584 to 693 s each on 16 vCPUs (AMD EPYC).", "single points with a core hole in r²SCAN, then LAK, then HSE06, in VASP, 2 runs (177 atoms): 3,195 to 3,348 s each on 16 vCPUs (AMD EPYC, Intel Xeon).", "LAK ground state, with core levels and field gradients, in VASP (177 atoms): 791 s on 16 vCPUs (AMD EPYC).", "HSE06 ground state, with core levels and field gradients, in VASP (177 atoms): 3,120 s on 16 vCPUs (AMD EPYC)."]}